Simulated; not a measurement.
{"formula": "EuCdPb", "space_group": "P6_3mc", "property": "relaxed structure and formation energy", "method": {"name": "r²SCAN", "program": "our DFT code", "known_error": "On alloys and other crystals with few anions or none in our tests, it missed measured formation enthalpies by 0.05 eV per atom and volumes by 1.5% on average. Its competing phases and elements may have used one too. Put on one zero, their energies agreed within 0.13 meV per atom in nine of ten, but about one magnetic run in fifty ended in another state."}, "notes": ["A learned potential took the relaxation's first steps, and DFT finished it. No distortion of lower symmetry was looked for, except any that an order of spins or orbitals brings, so the crystal may be unstable against one.", "The hull is built from a list of measured and predicted phases of these elements, in the same method. Most of those were relaxed by a learned potential and then loosely by DFT, which in a few left the potential's cell as it was.", "Without spin–orbit coupling, which lowers free atoms of Tl, Pb, Bi and Po, the cohesive energy is too high.", "The states at the Fermi level are averaged over about 0.1 eV.", "r²SCAN puts Eu's filled 4f levels too high, which narrows the gap of a compound of divalent Eu or closes it, and its volume can be 5% too small.", "r²SCAN can choose the wrong magnetic order in a metal."], "caution": "Some of these results are doubtful; see the notes after them.", "structure": {"cell": {"a": 5.025, "c": 7.967}, "sites": [["Eu", "2a", 0, 0, 0], ["Cd", "2b", "1/3", "2/3", 0.2009], ["Pb", "2b", "1/3", "2/3", 0.7917]], "relaxed_in": "r²SCAN", "before_relaxation": {"source": "a calculated one from the Materials Project", "space_group": "P6_3mc", "cell": {"a": 5.032, "c": 7.978}, "sites": [["Eu", "2a", 0, 0, 0], ["Cd", "2b", "1/3", "2/3", 0.2013], ["Pb", "2b", "1/3", "2/3", 0.7923]]}}, "values": {"formation_energy_eV_per_atom": -0.567, "energy_above_hull_meV_per_atom": 0, "cohesive_energy_eV_per_atom": 2.59, "band_gap_eV": 0.0, "states_at_fermi_level_per_eV_per_atom": 0.13, "unenhanced_sommerfeld_coefficient_mJ_per_K2_per_mol_of_atoms": 0.32, "density_g_per_cm3": 8.99, "volume_Å3_per_atom": 29.04, "magnetic_order": "ferromagnetic", "kind_of_order_is_decided_in_this_method": false, "net_moment_μB_per_formula_unit": 7.02, "formation_energy_with_spin_orbit_eV_per_atom": -0.579, "band_gap_with_spin_orbit_eV": 0.0, "states_at_fermi_level_with_spin_orbit_per_eV_per_atom": 0.19, "dimensions_of_bonding": 3, "is_polar": true, "nearest_neighbours_Å": {"Cd–Pb": 2.99, "Eu–Cd": 3.31}, "neighbours": {"Eu": "6 Cd (3 at 3.31 and 3 at 3.75 Å), 6 Pb (3 at 3.34 and 3 at 3.72 Å) and 2 Eu at 3.98 Å", "Cd": "4 Pb (3 at 2.99 and 1 at 3.26 Å) and 6 Eu (3 at 3.31 and 3 at 3.75 Å)", "Pb": "4 Cd (3 at 2.99 and 1 at 3.26 Å) and 6 Eu (3 at 3.34 and 3 at 3.72 Å)"}, "lowest_mixture_of_other_formulas": [{"formula": "EuPb", "space_group": "Cmcm", "share_of_atoms": 0.441, "formation_energy_eV_per_atom": -0.705, "structure_is_by_analogy": true}, {"formula": "Eu7Cd31", "space_group": "P-6m2", "share_of_atoms": 0.409, "formation_energy_eV_per_atom": -0.279, "structure_is_by_analogy": true}, {"formula": "EuPb3", "space_group": "Pm-3m", "share_of_atoms": 0.15, "formation_energy_eV_per_atom": -0.49, "structure_is_from": "the Materials Project"}], "energy_above_that_mixture_meV_per_atom": -68}, "notes_on_the_results": {"notes": ["The values with spin–orbit coupling rest on a further run, with no atom moved and the spins started along c. All the others leave it out. In our tests on six compounds, our DFT code and VASP differed by 0.01 eV per atom on average in the coupling's effect on the formation energy. The coupling's change in the states at the Fermi level is only rough, above all near a band's edge, since its tetrahedra aren't corrected for the bands' curvature.", "The formation energy is relative to distorted bcc Eu (antiferromagnetic in r²SCAN), hcp Cd and fcc Pb.", "Learned potentials relaxed some other structures of this formula and put them higher, and DFT didn't calculate them, so one may still be lower. The nearest are in space groups Pnma and P-62m, and are estimated to lie about 15 and 25 meV per atom higher.", "The relaxed crystal is itself among the listed phases, one from the Materials Project, and the Materials Project or the COD lists a sample in its space group.", "The magnetic order is undecided, since the lowest states are too close to rank with confidence.", "It has no gap, as the valence and conduction bands overlap, by at least 0.56 eV.", "With spin–orbit coupling it has no gap, as the valence and conduction bands, of both spins together, overlap by at least 0.35 eV. Without it there is none, as they overlap by at least 0.56 eV. The two overlaps come from different k-points, so a change in them needn't all be the coupling's."]}, "run_times": {"relaxation_and_ground_state": ["Our DFT code, r²SCAN single point, 7 runs (6 atoms, spin-polarised): from 11 s (75 k-points) to 43 s (800 k-points) on 4 vCPUs (AMD EPYC), summing to 3.1 min.", "Our DFT code, r²SCAN single point, 6 runs (12 atoms, spin-polarised): from 10 s (192 k-points, light settings) to 38 s (400 k-points) on 16 vCPUs (AMD EPYC), summing to 2.1 min.", "Our DFT code, r²SCAN relaxation (6 atoms, 320 k-points, spin-polarised, 5 steps): 13 s on 16 vCPUs (AMD EPYC).", "Our DFT code, r²SCAN single point with band energies, 2 runs (6 atoms, 800 k-points, spin-polarised): 30 s (bands at 129 k-points) and 42 s (bands at 326 k-points) on 16 vCPUs (AMD EPYC).", "Our DFT code, r²SCAN single point with band energies (6 atoms, 800 k-points, bands at 8 k-points, spin-polarised): 45 s on 4 vCPUs (AMD EPYC).", "Our DFT code, r²SCAN single point with density of states (6 atoms, 144 k-points, 1,152-point k-mesh for the density of states, spin-polarised): 38 s on 4 vCPUs (AMD EPYC).", "Our DFT code, r²SCAN+SOC single point with density of states (6 atoms, 144 k-points, 1,152-point k-mesh for the density of states): 91 s on 16 vCPUs (AMD EPYC).", "Our DFT code, r²SCAN+SOC single point with band energies (6 atoms, 144 k-points, bands at 16 k-points): 3.1 min on 4 vCPUs (AMD EPYC).", "Together these used 1.8 vCPU-hours."]}}